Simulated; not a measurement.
{"formula": "TlMnH2Cl8", "space_group": "C2/m", "property": "refractive index and optical absorption", "method": {"name": "r²SCAN+U+rVV10 by independent particles, moved to HSE06's gap, without excitons, local fields, phonons or spin–orbit coupling", "program": "dft", "known_error": "We have no test on magnets, and in our tests on 54 other crystals with direct gaps over 1.2 eV, it missed the refractive index measured below the gap by 3% on average."}, "notes": ["In a magnet one shift for all transitions is crude, and those within an ion's own shell, which colour many such crystals, are missing. Local fields would lower the index and the absorption most for light polarised perpendicular to its chains. If p, d or f levels of Tl form a band edge, spin–orbit coupling mixes them, which can brighten a weak or forbidden transition, though not one that parity forbids, and can shrink the spread between polarisations.", "The onsets share the error of HSE06's gap. In our tests on 44 magnetic insulators of 3d metals, HSE06 missed the measured gap, mostly an edge of absorption, by 0.7 eV on average, and was usually too wide.", "The remaining notes are on the crystal's structure and ground state.", "In our tests on five chlorides and bromides, the gap in r²SCAN with a U was up to 1.5 eV too narrow.", "r²SCAN+U+rVV10 can choose the wrong magnetic order, or give one to a crystal that really has none."], "caution": "The crystal's structure or ground state is in some doubt; see the notes after the results.", "structure": {"cell": {"a": 10.295, "b": 7.391, "c": 7.235, "beta": 92.91}, "sites": [["Tl", "2a", 0, 0, 0], ["Mn", "2c", 0, 0, 0.5], ["H", "4i", 0.252, 0, 0.7937], ["Cl", "4i", 0.2204, 0, 0.5295], ["Cl", "4i", 0.266, 0, 0.982], ["Cl", "8j", 0.0078, 0.2364, 0.2575]], "relaxed_in": "r²SCAN+U+rVV10 (U = 1.7 eV on Mn)", "starting_structure": "a calculated one from the Alexandria database"}, "values": {"refractive_index_at_long_wavelengths": 1.92, "electronic_permittivity": 3.7, "refractive_index_at_589_nm": 2.03, "refractive_index_at_589_nm_by_polarisation": {"along b": 1.93, "at 32° from c": 2.04, "at 34° from a": 2.12}, "birefringence_at_long_wavelengths": 0.148, "birefringence_at_589_nm": 0.192, "abbe_number": null, "onset_of_direct_absorption_at_1_per_μm_eV": 2.6, "onset_above_band_gap_eV": 0.41, "onset_of_direct_absorption_at_10_per_μm_eV": 3.02, "direct_absorption_at_589_nm_per_μm": 0, "efficiency_of_an_ideal_solar_cell_0.5_μm_thick_by_direct_absorption_percent": 10.0}, "ground_state": {"method": "r²SCAN+U+rVV10", "program": "dft", "energy_above_hull_meV_per_atom": 36, "magnetic_order": "antiferromagnetic"}, "notes_on_the_results": {"notes": ["Every transition is moved up by 1.08 eV, which makes the least direct gap 2.20 eV, as in HSE06. That is also its band gap, to within 0.02 eV.", "The transition across r²SCAN+U+rVV10's least direct gap is forbidden or nearly so: its Kane energy 2|p|²/m is under 0.01 eV. The first transition at that point whose mean Kane energy is 1 eV or more lies 2.85 eV higher.", "Direct absorption that is under 1 per μm, but can still matter in a thick piece, begins at the least direct gap of 2.20 eV.", "Some polarisation reaches 1 per μm at 2.43 eV, and at 3.00 eV all of them do, a spread of 0.57 eV. The first polarisation lies nearly perpendicular to the ac plane and the last at 5° from c, 89° apart. In between, the strongest absorption falls back to 0.58 per μm, at 2.56 eV.", "Up to 9 eV, the mean ε₂, smoothed by 0.1 eV, has 6 peaks, of which the lowest in energy and the most prominent are 1.5 at 3.1 eV, 2.3 at 4.4 eV, 3.1 at 5.3 eV and 2.6 at 6.5 eV.", "The mean index rises by 0.1250 from 656 to 486 nm, for an Abbe number of 8.2, which doesn't count, since the crystal absorbs at or near those wavelengths.", "Sunlight (AM1.5G) offers 10.7 mA/cm² above the band gap of 2.19 eV, of which a film 500 nm thick on a mirror, with no reflection at its front, absorbs 5.8. With only the radiative loss of a perfect absorber with that gap, a film's efficiency would be 10.0%.", "The remaining notes are on the crystal's structure and ground state.", "The crystal's relaxation moved far from the starting structure."]}, "run_times": {"this_property": ["HSE06 single point with band energies (24 atoms, 18 k-points, bands at 11 k-points, spin-polarised): 71 s on 32 vCPUs (Intel Xeon).", "r²SCAN+U+rVV10 single point with independent-particle optics (24 atoms, 72 k-points, 198 bands, k·p interpolation between the k-points, spin-polarised): 2.2 min on 16 vCPUs (Intel Xeon).", "r²SCAN+U+rVV10 single point with independent-particle optics (24 atoms, 72 k-points, 1 k-point for the optics, 45 empty bands, spin-polarised): 2.1 min on 16 vCPUs (Intel Xeon).", "Together these used 1.8 vCPU-hours."]}}